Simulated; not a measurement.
{"formula": "Ti3GaAl2", "space_group": "Cmmm", "property": "optical response and colour of a metal", "method": {"name": "r²SCAN", "program": "dft", "known_error": "In our tests on 21 metals, its reflectance near 633 nm missed the measured one by 4 percentage points in the median, but by 19 to 28 in copper, TiN and AuAl₂, and in an earlier test by 38 in VN."}, "notes": ["The spectrum is that of independent particles, without local fields or spin–orbit coupling. The free electrons' damping isn't calculated, but taken as 0.1 eV. The transitions between bands are smeared by 0.1 eV, and their lifetimes, which would smooth peaks and dips, are left out.", "A reflectance is a flat surface's at normal incidence, and the colour is that of its mirror reflection in daylight. They and ε are means over polarisations. The film is free-standing and has that mean ε, and the sunlight is AM1.5G. The sphere is far smaller than the wavelength, and a value for a range is a mean over photon energy.", "The lowest plasmon is taken as the first energy at which ε₁ rises through zero with an ε₂ under 2, or under 5 if that zero is sharp. The strongest peak of energy loss can lie far higher. Over 8 eV ε₁ often grazes zero, so the plasmon can be many eV wide, and another zero could have counted. Its energy hasn't been tested against measurement."], "values": {"unscreened_plasma_energy_of_free_electrons_eV": 4.78, "least_unscreened_plasma_energy_over_polarisations_eV": 4.06, "polarisation_of_plasmon_and_onset": "along b", "lowest_plasmon_eV": 16.99, "interband_onset_eV": null, "reflectance_percent": {"450 nm": 49, "550 nm": 49, "633 nm": 49, "650 nm": 50}, "permittivity_at_633_nm": {"ε1": 1.7, "ε2": 17}, "interband_ε2": {"0.5 eV": 41, "0.75 eV": 29, "1 eV": 20, "1.25 eV": 19, "1.5 eV": 18, "2 eV": 17, "3 eV": 13, "5 eV": 12}, "colour_CIELAB": {"L*": 75, "a*": 0, "b*": 0, "C*": 1}, "sunlight_absorbed_by_an_opaque_piece_percent": 45, "daylight_through_a_10_nm_film_percent": 27, "width_of_hyperbolic_range_eV": 0.0, "absorption_of_a_small_sphere_in_water_um2_per_um3": {"400 to 700 nm": 16, "700 to 1350 nm": 7.0}, "mean_interband_ε2_from_800_to_2500_nm": 25}, "structure": {"cell": {"a": 3.965, "b": 11.904, "c": 8.056}, "sites": [["Ti", "4k", 0, 0, 0.248], ["Ti", "8n", 0, 0.3329, 0.2462], ["Ga", "4i", 0, 0.164, 0], ["Al", "2b", 0.5, 0, 0], ["Al", "2c", 0.5, 0, 0.5], ["Al", "4j", 0, 0.167, 0.5]], "relaxed_in": "r²SCAN", "starting_structure": "a calculated one from the Alexandria database"}, "ground_state": {"method": "r²SCAN", "program": "dft", "energy_above_hull_meV_per_atom": 9, "magnetic_order": "none"}, "notes_on_the_results": {"notes": ["The free electrons' plasma energy is 4.78 eV (5.1 along a, 5.1 along b and 4.1 along c). The plasmon is given for light polarised along b, where the crystal conducts best. That polarisation's ε₁ first rises through zero at 1.48 eV, but with an ε₂ of 19 that is too damped to count as a plasmon. The lowest zero that is sharp, or has little loss, is the plasmon at 16.99 eV.", "Up to 8 eV, the mean ε₂ of the transitions between bands has a local peak of 14 at 6.1 eV. For light polarised along b, the ε₂ of the transitions between bands is already over 1 at 0.3 eV, the lowest energy that is looked at, so no onset is given. A clear window, in which it stays under 1 just above the plasmon, is looked for only where the plasmon lies under 5 eV.", "The absorption of a small sphere of it in water has no strong, clear peak between 0.5 and 5 eV, but rises to 38 μm² per μm³ by 5 eV. The sphere's plasmon needs ε₁ near −3.5 and a small ε₂.", "From 5.60 eV to 6.12 eV, ε₁ is negative for one polarisation and positive for another, and that is the widest of several such stretches. But to count as hyperbolic it has to be larger in size than ε₂ in both, and no such range is 0.05 eV wide. Within that stretch it comes nearest at 5.97 eV, where ε is −1.6 + 15i along a, −1.8 + 14i along b and 1.7 + 13i along c."]}, "run_times": {"this_property": ["r²SCAN single point with independent-particle optics (12 atoms, 324 k-points, 145 bands, k·p interpolation between the k-points): 3.5 min on 4 vCPUs (AMD EPYC)."]}}